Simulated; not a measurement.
{"formula": "Nb5Ge3", "space_group": "I4/mcm", "property": "relaxed structure and ground state", "method": {"name": "r²SCAN", "program": "VASP 6.6.1", "in_general": "The crystal is relaxed with density functional theory in VASP, a plane-wave PAW code, using r²SCAN, a meta-GGA functional, with spin. DFT starts from a learned potential's guess (PET-MAD or PET-OMat) where that lies near the starting structure, and from the starting structure too where the guess goes far. A few collinear magnetic orders are tried wherever a moment survives, and the relaxation keeps the starting symmetry unless such an order lowers it. All this is at 0 K, for perfectly ordered crystals, without zero-point energy, spin–orbit coupling, a Hubbard U or long-range dispersion forces. VASP gives the energies, forces and stresses, and our own optimiser moves the atoms and the cell, with the stress corrected for the finite cutoff."}, "structure": {"cell": {"a": 10.189, "c": 5.139}, "sites": [["Nb", "4b", 0, 0.5, 0.25], ["Nb", "16k", 0.0758, 0.2222, 0], ["Ge", "4a", 0, 0, 0.25], ["Ge", "8h", 0.1654, 0.6654, 0]], "relaxed_in": "r²SCAN", "starting_structure": "a calculated one from the Materials Project", "before_relaxation": {"space_group": "I4/mcm", "cell": {"a": 10.213, "c": 5.162}, "sites": [["Nb", "4b", 0, 0.5, 0.25], ["Nb", "16k", 0.0757, 0.2223, 0], ["Ge", "4a", 0, 0, 0.25], ["Ge", "8h", 0.1652, 0.6652, 0]]}}, "values": {"volume_Å3_per_atom": 16.67, "density_g_per_cm3": 8.5, "formation_energy_eV_per_atom": -0.547, "cohesive_energy_eV_per_atom": 6.0, "band_gap_eV": 0.0, "magnetic_order": "none"}, "notes_on_the_results": {"notes": ["Relaxed Nb₅Ge₃: space group I4/mcm, 16 atoms in the primitive cell, 16.67 Å³ per atom, 8.50 g/cm³", "Neighbours: Nb1 has 10 Nb (2 at 2.57 and 8 at 3.20 Å) and 4 Ge at 2.71 Å. Nb2 has 6 Ge at 2.70 to 2.96 Å and 9 Nb at 2.91 to 3.38 Å. Ge1 has 2 Ge at 2.57 Å and 8 Nb at 2.72 Å. Ge2 has 10 Nb (2 at 2.70, 4 at 2.71 and 4 at 2.96 Å).", "Formation energy: −0.547 eV per atom, from bcc Nb (space group Im-3m) and Ge (space group Fd-3m).", "Cohesive energy: 6.00 eV per atom, from free atoms. The elements' own are Nb 6.40, Ge 3.87. These all leave out spin–orbit coupling, which usually lowers a free atom's energy more than a bound one's, and so would probably lower the crystal's cohesive energy by up to about 0.09 eV per atom.", "Magnetism: no moments. No lower state came from starting with parallel spins.", "Band gap (r²SCAN): none, so it is a metal. The density of states at the Fermi level, averaged over about 0.1 eV, is 0.46 per eV per atom."]}, "run_times": {"this_calculation": ["VASP, r²SCAN single point, 3 runs (16 atoms, light settings): from 3.8 min (24 k-points, spin-polarised) to 10 min (96 k-points, spin-polarised) on 4 vCPUs, summing to 19 min.", "VASP, r²SCAN single point (16 atoms, 160 k-points): 5.6 min on 16 vCPUs (AMD EPYC).", "The learned potential PET-OMat, finite-difference Hessian to precondition DFT's relaxation, 2 runs (16 atoms): 10 to 12 s each on 4 vCPUs (AMD EPYC).", "VASP, r²SCAN relaxation, 2 runs (16 atoms): 11 min (160 k-points, 2 steps) and 13 min (81 k-points, 3 steps) on 16 vCPUs (AMD EPYC).", "VASP, r²SCAN single point with band energies (16 atoms, 160 k-points, bands at 72 k-points): 13 min on 16 vCPUs (AMD EPYC).", "Together these used 13 vCPU-hours."]}}